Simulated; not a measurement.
{"property": "local vibrational modes of a defect", "host": "germanium", "formula": "Ge", "defect": "In on a site of Ge paired with N on a site of Ge", "symbol": "In_Ge–N_Ge", "charge": "0", "space_group_of_the_host": "Fd-3m", "series": ["Local modes of N on a site of Ge paired with another defect, in germanium", "Local modes of In_Ge–N_Ge in germanium, by charge", "Local modes of In_Ge–N_Ge(0) across hosts"], "method": "Every value is calculated by DFT, and not measured, in the plane-wave PAW program VASP 6.6.1, and is in the meta-GGA r²SCAN unless it's under another method's name. The cell has 64 sites, on the measured lattice (at 298 K, doi:10.1107/S0021889875010965), with a shifted 2×2×2 k-mesh, a cutoff of 500 eV and the PAW files Ge_d, In_d and N_GW_new. Each run began with a rough one in PBEsol. The form and spin that it starts from were the lowest at this charge in HSE06, in a search of many sites, shapes and spins in our DFT code, on an earlier build, in which this charge is stable for some Fermi levels. That leaves out states whose carrier spreads into the host's bands. Such a search misses a lower form in about 4% of cases. r²SCAN relaxed that start, and moved the light atom (N#1) by ±0.02 Å along three axes. The other force constants began as the perfect supercell's in r²SCAN, with guessed springs for new bonds. Those that a local mode needs were then calculated, by further moves along it, until at least 95% of it lay along calculated moves. That analysis is by our own code. To compare methods, r²SCAN, the screened hybrid HSE06 and the GGAs PBEsol and RPBE were each set to relax the defect in a cell of 64 sites with one k-point, and to move it there along the highest of those modes, up to three (only the highest of a degenerate set), allowing for a small change in their shape. All keep that one lattice. Each method's own would change its values. There is no dispersion term, spin–orbit coupling, temperature or zero-point expansion of the lattice.", "lab_check": "For modes of heavier atoms, r²SCAN passed a check against 45 measured lines in semiconductors, with none in an oxide. It found no mode for one. Its harmonic values of the rest were 2.0% off on average and 9% at worst, and its changes between defects in one host were 8% off, with the right sign in 269 of the 270 that were over 3%. HSE06 was about 2% off, and PBEsol and RPBE 3 to 4% too low. Over both H and heavier atoms, 45 isotope shifts were 4.6% off. Most of the measured lines were read in abstracts, reviews and tables, and no mode in a gap of the host's bands was among them.", "known_error": "No larger cell was tried in this host. In silicon, a cell of this size with this k-mesh mostly gave wavenumbers up to 3% lower than one of 216 sites, and another structure for H beside Pt or Ag. Harder PAW files at 950 eV changed 115 defects' modes by 0.5% on average and 7% at most. Moving every atom changed three defects' by at most 0.2%. A mode near a band's edge can count as local in one cell and not in another, and one can be missed if it's weakly localised, above all in a gap, or if it lies mostly on a displaced neighbour. Under 1,000 cm⁻¹ HSE06's values, which come from its forces, are now and then rough. ", "definitions": "A local mode here lies outside the perfect crystal's phonon bands (over 1% above their top, or in a gap and 2.5% clear of them), and has at least 30% of its kinetic energy on the light atoms and their neighbours. The defect's other atoms may have modes of their own, which are given apart, and only where they were calculated and lie over 2% above the bands. The point group is that of the atoms within about 3 Å of the defect, to 0.05 Å. Modes that it makes degenerate are given as one, at their mean, since the cell's shape and its k-points can split them, and can lower the point group too. Wavenumbers are harmonic unless they're called anharmonic, and are for each element's commonest isotope. Whether a mode shows in infrared absorption or Raman scattering isn't calculated. A light atom's force constants and own wavenumbers are with every other atom held, along its three principal axes, and aren't lines of a spectrum. Its quartiles are those of the wavenumbers among which its kinetic energy along that axis is shared once all atoms move. Inside the host's bands these are rough, since they rest mostly on the perfect crystal's force constants, and are no sharp lines. A small v is a vacancy.", "structure_in_r²SCAN": {"shape": "One N lies on a 4-fold site of Ge, with 3 Ge at 2.07 Å and 1 In at 2.36 Å. One In lies 0.31 Å from a 4-fold site of Ge, with 1 N at 2.36 Å and 3 Ge at 2.60 Å. Those two atoms are 2.36 Å apart.", "point_group": "C3v", "atoms_Å": {"N#1": "0.000 0.000 0.000", "Ge#2": "-1.133 1.306 -1.134", "Ge#3": "-1.134 -1.134 1.307", "Ge#4": "1.306 -1.134 -1.134", "In#5": "1.360 1.360 1.360"}, "largest_force_left_eV/Å": 0.003}, "electrons_in_r²SCAN": {"net_spin_μB": 0, "least_gap_within_one_spin_at_the_k_point_eV": 0.36, "energies_of_other_net_spins_above_it_unrelaxed_with_64_sites_and_one_k_point_eV": {"2 μB": 0.53}}, "top_of_the_host's_phonon_bands_in_r²SCAN": "297 cm⁻¹, from the force constants of a perfect cell of 216 sites.", "local_modes": [{"r²SCAN_wavenumber_cm⁻¹": 431, "degeneracy": 2, "split_in_this_cell_into_cm⁻¹": [431, 431], "lies": "45% above the host's phonon bands", "shares_of_its_kinetic_energy": {"N#1": 0.92, "Ge#4": 0.02, "Ge#3": 0.02, "Ge#2": 0.02}, "isotopes_in_r²SCAN": [{"change": "¹⁵N in place of ¹⁴N at N#1", "wavenumber_cm⁻¹": 417, "shift_cm⁻¹": -13.4}], "by_method_with_64_sites_and_one_k_point_cm⁻¹": {"r²SCAN": 432, "HSE06": 453, "PBEsol": 419, "RPBE": 425}, "methods'_range_as_%_of_their_mean": 7.9}, {"r²SCAN_wavenumber_cm⁻¹": 408, "degeneracy": 1, "lies": "38% above the host's phonon bands", "shares_of_its_kinetic_energy": {"N#1": 0.93}, "moves_for_a_longest_of_1": {"N#1": "-0.58 -0.58 -0.58", "Ge#2": "0.04 0.03 0.04", "Ge#3": "0.04 0.04 0.03", "Ge#4": "0.03 0.04 0.04"}, "changes_of_bonds_with_those_moves": {"N#1–Ge#2": -0.29, "N#1–Ge#4": -0.29, "N#1–Ge#3": -0.29, "N#1–In#5": 1.03}, "direction_of_N#1's_move": "0° from a ⟨111⟩ direction", "isotopes_in_r²SCAN": [{"change": "¹⁵N in place of ¹⁴N at N#1", "wavenumber_cm⁻¹": 396, "shift_cm⁻¹": -12.7}], "by_method_with_64_sites_and_one_k_point_cm⁻¹": {"r²SCAN": 415, "HSE06": 423, "PBEsol": 407, "RPBE": 412}, "methods'_range_as_%_of_their_mean": 4.0}], "light_atoms_in_r²SCAN": [{"atom": "N#1", "neighbours_Å": {"Ge#2": 2.068, "Ge#4": 2.068, "Ge#3": 2.068, "In#5": 2.356}, "principal_axes": [{"axis": "0.82 -0.42 -0.40", "force_constant_eV/Å²": 8.95, "own_wavenumber_cm⁻¹": 417, "quartiles_cm⁻¹": [430, 430, 430]}, {"axis": "-0.01 -0.70 0.71", "force_constant_eV/Å²": 8.93, "own_wavenumber_cm⁻¹": 416, "quartiles_cm⁻¹": [430, 430, 430]}, {"axis": "0.58 0.58 0.58", "force_constant_eV/Å²": 8.11, "own_wavenumber_cm⁻¹": 397, "quartiles_cm⁻¹": [410, 410, 410]}]}], "bonds_by_method_with_64_sites_and_one_k_point_Å": {"mean from N#1 to Ge#2, Ge#4 and Ge#3": {"r²SCAN": 2.069, "HSE06": 2.058, "PBEsol": 2.061, "RPBE": 2.071}}, "host_crystal": {"primitive_cell_Å": ["0.0000 2.8289 -2.8289", "-2.8285 -2.8288 0.0000", "0.0000 2.8289 2.8289"], "supercell_matrices": {"64 sites": [[2, 4, 2], [2, 0, 2], [2, 0, -2]]}}, "run_times": ["r²SCAN relaxation, force constants and local modes, in VASP, in the small cell, on a 2×2×2 k-mesh (64 atoms): 3,642 s on 32 vCPUs (Intel Xeon).", "r²SCAN relaxation and displacements, in VASP, in the small cell (64 atoms): 2,057 s on 16 vCPUs (Intel Xeon).", "HSE06 relaxation and displacements, in VASP, in the small cell (64 atoms): 2,759 s on 32 vCPUs (AMD EPYC).", "PBEsol relaxation and displacements, in VASP, in the small cell (64 atoms): 928 s on 16 vCPUs (AMD EPYC).", "RPBE relaxation and displacements, in VASP, in the small cell (64 atoms): 681 s on 16 vCPUs (Intel Xeon).", "r²SCAN single point at another spin, in VASP, in the small cell (64 atoms): 239 s on 32 vCPUs (AMD EPYC)."]}